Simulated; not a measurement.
{"formula": "Dy2Co(SO4)2(TeO3)2", "space_group": "P-1", "property": "orbital make-up of the electronic states", "method": {"name": "r²SCAN+U (U = 2.3 eV on Co), with Löwdin's projections of the states", "program": "our DFT code", "known_error": "In our tests on eleven compounds of Cr to Ni, VASP's U, which acts on other orbitals than our DFT code's, gave the d states 1 to 9 points more of the valence edge, in one made the lowest empty state another band's, and moved the d states' centre up by up to 0.4 eV and the anion's p down by up to 0.6 in the five where those were compared, while another choice of orbitals often changes a share by 10 to 60% of itself."}, "notes": ["Our DFT code projects the states on free atoms' orbitals, made orthogonal by Löwdin's method, and our own script averages over energy, so counts and shares are approximate.", "A shell's centre is the mean energy of the middle 80% of its filled states, over all its element's atoms, and its marks are the means around their 10% and 90% points. Its count includes its share of the bonds, so a formally empty shell has one too.", "What a shell has below the lowest energy that is counted, as in the 2s bands of N, O and F, is left out, so its count can be short.", "Energies are from the valence-band top, and states are counted down to −12 eV, or −17 for Te 5s. A shell may have gaps between its marks, so its centre is a mean and needn't be a level. Weight in a distant band can pull a mark far out, and the centre too.", "The U lowers the filled states of the shell that it acts on and raises the empty ones, so these figures depend on its size.", "The shares of the highest filled and the lowest empty state are means over any states that are degenerate with them. Those within 0.3 eV can differ, since a flatter band nearby can outweigh that state.", "The rest of the states lies in shells that aren't named, such as most elements' outer s, or in no orbital, as between the atoms. Most metals' empty p shells aren't projected on, so their neighbours' counts and shares take in part of that weight.", "The d shell of Dy is wide enough to take in part of the neighbours' states, so its weight in the filled states can be too high.", "These states are calculated without spin–orbit coupling, which would split Te 5p.", "The remaining notes are on the crystal's structure and ground state.", "Dy is calculated as trivalent, with its 4f electrons held in the core, so their moment and levels are left out. Its PAW file is pslibrary's, regenerated with an added f projector that was set by agreement with VASP.", "VASP's runs for spin–orbit coupling didn't start from the ground state's filling of the orbitals, and with a U they may have ended in others.", "In our tests on oxides, the gap in r²SCAN with a U missed measured ones by 0.5 eV on average, and was about as often too wide as too narrow.", "The ground state's values with spin–orbit coupling are our DFT code's without it, plus the changes that VASP finds in r²SCAN+U, since our DFT code can't add it with our PAW files that hold 4f electrons in the core.", "r²SCAN+U can choose the wrong magnetic order, or give one to a crystal that really has none."], "caution": "The crystal's structure or ground state is in some doubt; see the notes after the results.", "values": {"filled_shells": {"Dy 5d": {"electrons_per_atom": 1.1, "centre_eV": -4.14, "lower_mark_eV": -8.0, "upper_mark_eV": -1.7}, "Co 3d": {"electrons_per_atom": 7.2, "centre_eV": -2.26, "lower_mark_eV": -5.1, "upper_mark_eV": -0.1}, "Te 5s": {"electrons_per_atom": 1.3, "centre_eV": -8.32, "lower_mark_eV": -10.1, "upper_mark_eV": -1.5}, "Te 5p": {"electrons_per_atom": 1.9, "centre_eV": -4.42, "lower_mark_eV": -5.9, "upper_mark_eV": -1.5}, "S 3p": {"electrons_per_atom": 1.2, "centre_eV": -7.18, "lower_mark_eV": -7.8, "upper_mark_eV": -4.9}, "O 2p": {"electrons_per_atom": 4.9, "centre_eV": -3.42, "lower_mark_eV": -7.3, "upper_mark_eV": -1.3}}, "shares_within_0.3_eV_of_the_valence_band_top_percent": {"Co 3d": 61, "O 2p": 35, "Te 5p": 1, "Dy 5d": 1, "the rest": 2}, "shares_within_0.3_eV_of_the_conduction_band_bottom_percent": {"Co 3d": 91, "Te 5p": 3, "O 2p": 3, "Dy 5d": 1, "the rest": 2}, "shares_of_the_highest_filled_state_percent": {"Co 3d": 65, "O 2p": 30, "Te 5p": 2, "Dy 5d": 1, "the rest": 1}, "shares_of_the_lowest_empty_state_percent": {"Co 3d": 87, "Te 5p": 8, "O 2p": 2, "Dy 5d": 1, "the rest": 3}, "other_spins_edge_below_the_valence_band_top_eV": 0.04, "other_spins_edge_above_the_conduction_band_bottom_eV": 0.37, "top_and_bottom_have_opposite_spins": false}, "structure": {"cell": {"a": 5.258, "b": 7.797, "c": 8.08, "alpha": 64.59, "beta": 72.83, "gamma": 85.89}, "sites": [["Dy", "2i", 0.0795, 0.2512, 0.5183], ["Co", "1a", 0, 0, 0], ["Te", "2i", 0.4845, 0.7262, 0.1619], ["S", "2i", 0.2338, 0.7546, 0.7485], ["O", "2i", 0.0941, 0.5936, 0.7549], ["O", "2i", 0.1305, 0.7746, 0.929], ["O", "2i", 0.1787, 0.9251, 0.5858], ["O", "2i", 0.2494, 0.5603, 0.3967], ["O", "2i", 0.2521, 0.9221, 0.1699], ["O", "2i", 0.2759, 0.1945, 0.7484], ["O", "2i", 0.4777, 0.2703, 0.2874]], "relaxed_in": "r²SCAN+U (U = 2.3 eV on Co)", "starting_structure": "a calculated one from the Materials Project"}, "ground_state": {"method": "r²SCAN+U", "program": "our DFT code", "energy_above_hull_meV_per_atom": 0, "magnetic_order_without_4f_moments": "ferromagnetic", "kind_of_order_is_decided_in_this_method": false}, "notes_on_the_results": {"notes": ["The remaining notes are on the crystal's structure and ground state.", "The magnetic order is undecided, since the lowest states are too close to rank with confidence.", "The electrons with a U may settle in several states, and this is the lowest that a search found in this cell."]}, "run_times": {"this_property": ["Our DFT code, r²SCAN+U single point with density of states (21 atoms, 80 k-points, 704-point k-mesh for the density of states, spin-polarised): 2.8 min on 16 vCPUs (AMD EPYC)."]}}